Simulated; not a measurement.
{"material": "amorphous Si₀.₉Hf₀.₁O₁.₂₂N₀.₅₂ on GaN", "family": "amorphous insulators on GaN and silicon carbide", "design": {"channel": "GaN", "host": "Si", "guest": "Hf", "share": 0.1, "nitrogen": 0.3}, "what": "one cell of amorphous Si₀.₉Hf₀.₁O₁.₂₂N₀.₅₂", "formula": "Hf4N22O51Si38", "method": "Quenched from the melt with the learned potential PET-MAD, which also gave the vibrations, and relaxed with its cell in r²SCAN (our DFT code). The gap with vibrations is from one snapshot, so its difference from the gap at rest is noisy. A gap is at Γ. It passes over one filled level for every 20 anions, and up to as many empty ones that are spread over fewer than ten atoms. The optical permittivity is from r²SCAN in VASP.", "check_against_measurements": {"summary": "Barriers for holes were compared with 18 photoemission values from three groups, mostly of simple oxides on GaN. A change of insulator within one group's values was 0.63 eV off, against 1.03 eV for predicting no change, but among the metal oxides alone it was hardly better than predicting no change. Barriers for electrons failed the same check (1.6 eV off, no better than no change), and oxynitrides, the interface's own dipole and the other properties are unchecked.", "properties": {"barrier for holes": {"bar": "missed, with an error in a change of 0.63 eV, where 0.5 was allowed and predicting no change gives 1.03", "least_change_taken_as_resolved": "0.65 eV"}}, "failed": {"barrier for electrons": "an error in a change of 1.63 eV, against a bar of 0.50 and 1.60 for predicting no change"}}, "known_limit": "Against 12 measured cases on GaN and SiC, ten of this method's conduction edges were within about 0.8 eV, as often high as low. MgO's was about 3 eV too low, and that of an oxide of Al and Ti 1.5 eV too high. So a change in the barrier for electrons between insulators was no better than predicting none.", "caveats": ["By our own rule, a cell is partly crystallised if its cations' strongest Bragg peak is over half a perfect crystal's. Glassy ones have 0.15 to 0.4 of it, and some lie between.", "The hybrid's gaps of these glasses can miss those of real films by about 2 eV either way. Silica's is 9.9 eV against a measured 8.9 (Afanas'ev and Stesmans, 2000), and MgO's barriers on GaN are 2.3 eV for holes and 0.1 for electrons, against a measured 1.2 and 2.8 (Supardan and colleagues, 2019)."], "quench_ps": 13.8, "partly_crystallised": false, "density_g_cm3": 2.966, "optical_permittivity_zz": 2.725, "gap_ev": {"r2scan": 4.668, "hse06": 5.708, "dielectric_dependent_pbe0": 6.877, "dielectric_dependent_pbe0_with_vibrations": 6.811}, "cations": {"Hf": {"anions_around": 5.5, "median_bond_angstrom": 2.059}, "Si": {"anions_around": 3.947, "median_bond_angstrom": 1.651}}, "largest_force_left_ev_angstrom": 0.045, "structure_from_learned_potential": {"lattice_angstrom": [[11.781, 0.0, 0.0], [0.0, 11.781, 0.0], [0.0, 0.0, 11.781]], "sites_fractional": [["Si", 0.419, 0.3701, 0.5941], ["Si", 0.6457, 0.9377, 0.1063], ["Si", 0.0466, 0.0572, 0.4703], ["Hf", 0.6664, 0.2905, 0.2294], ["Si", 0.8844, 0.6213, 0.7666], ["O", 0.3716, 0.8069, 0.282], ["O", 0.9744, 0.5264, 0.7949], ["N", 0.3619, 0.9572, 0.8967], ["Si", 0.4379, 0.668, 0.8017], ["O", 0.6812, 0.804, 0.1082], ["O", 0.926, 0.3809, 0.5804], ["N", 0.8089, 0.5128, 0.4401], ["Si", 0.4311, 0.2788, 0.0616], ["O", 0.3281, 0.9746, 0.6665], ["O", 0.5355, 0.6716, 0.2222], ["O", 0.3001, 0.0428, 0.0949], ["O", 0.3962, 0.0448, 0.462], ["O", 0.1663, 0.745, 0.3113], ["O", 0.12, 0.5452, 0.1167], ["Hf", 0.2135, 0.6781, 0.1653], ["O", 0.3281, 0.7373, 0.8468], ["Si", 0.2691, 0.8427, 0.9164], ["Hf", 0.0642, 0.4973, 0.9326], ["Si", 0.4155, 0.0242, 0.0164], ["O", 0.8807, 0.9013, 0.2074], ["O", 0.7749, 0.6174, 0.8584], ["Si", 0.8372, 0.8567, 0.7257], ["N", 0.8399, 0.9795, 0.7961], ["O", 0.7175, 0.2433, 0.0711], ["Si", 0.3492, 0.4239, 0.8422], ["O", 0.0268, 0.0991, 0.3413], ["Si", 0.5834, 0.7968, 0.7375], ["Si", 0.8017, 0.1379, 0.0718], ["O", 0.2259, 0.9561, 0.2761], ["O", 0.7242, 0.4059, 0.657], ["N", 0.3461, 0.2655, 0.5186], ["N", 0.4933, 0.7058, 0.6689], ["Si", 0.7529, 0.646, 0.4177], ["N", 0.9351, 0.7595, 0.7685], ["Si", 0.9856, 0.582, 0.1449], ["O", 0.6664, 0.6025, 0.0557], ["Si", 0.9751, 0.8576, 0.1175], ["N", 0.1808, 0.0866, 0.5164], ["Si", 0.4953, 0.2217, 0.8678], ["Si", 0.8205, 0.4696, 0.5791], ["N", 0.8353, 0.234, 0.7709], ["O", 0.7663, 0.4197, 0.2275], ["O", 0.7022, 0.2987, 0.4017], ["N", 0.8482, 0.1363, 0.2139], ["Si", 0.9769, 0.2044, 0.2653], ["Si", 0.8078, 0.0035, 0.2649], ["O", 0.7417, 0.6616, 0.2777], ["O", 0.6387, 0.6513, 0.4943], ["N", 0.4797, 0.1518, 0.999], ["O", 0.3039, 0.2789, 0.1149], ["O", 0.4271, 0.5384, 0.8322], ["Si", 0.9772, 0.2879, 0.4947], ["Si", 0.4008, 0.1756, 0.4153], ["O", 0.6724, 0.9915, 0.2323], ["O", 0.0772, 0.6742, 0.9306], ["N", 0.2531, 0.8197, 0.0619], ["O", 0.1432, 0.867, 0.8579], ["O", 0.2243, 0.456, 0.8859], ["N", 0.2787, 0.2025, 0.3324], ["N", 0.7438, 0.0089, 0.0264], ["Si", 0.504, 0.6234, 0.5416], ["O", 0.4383, 0.6809, 0.4334], ["O", 0.2607, 0.8698, 0.4823], ["Si", 0.9175, 0.2381, 0.8837], ["Si", 0.8641, 0.4406, 0.324], ["Si", 0.4174, 0.9972, 0.7678], ["N", 0.7011, 0.1754, 0.6008], ["O", 0.9232, 0.5328, 0.0374], ["N", 0.5634, 0.7238, 0.8701], ["O", 0.4485, 0.131, 0.7739], ["O", 0.0043, 0.3318, 0.9154], ["O", 0.3379, 0.5943, 0.2359], ["Si", 0.2172, 0.2249, 0.4716], ["Si", 0.8805, 0.8811, 0.4687], ["Si", 0.0277, 0.791, 0.8825], ["Si", 0.6585, 0.6836, 0.1717], ["O", 0.8468, 0.9172, 0.5988], ["N", 0.4476, 0.4999, 0.5592], ["O", 0.0133, 0.9207, 0.469], ["O", 0.8115, 0.9786, 0.3994], ["O", 0.5354, 0.1893, 0.3895], ["N", 0.9083, 0.1259, 0.9711], ["N", 0.9371, 0.8674, 0.9767], ["O", 0.5162, 0.3227, 0.1617], ["O", 0.9515, 0.5332, 0.2672], ["O", 0.1144, 0.3106, 0.4891], ["N", 0.9314, 0.3132, 0.3577], ["Si", 0.7063, 0.2788, 0.7112], ["Si", 0.8589, 0.9865, 0.9362], ["Hf", 0.8409, 0.0987, 0.6562], ["Si", 0.216, 0.9413, 0.1385], ["N", 0.4267, 0.3373, 0.9282], ["O", 0.0788, 0.9478, 0.1256], ["O", 0.8365, 0.5915, 0.6422], ["O", 0.542, 0.3022, 0.5858], ["N", 0.0824, 0.2458, 0.1811], ["N", 0.9614, 0.1499, 0.5446], ["O", 0.6143, 0.2676, 0.8135], ["Si", 0.2548, 0.8435, 0.3485], ["Si", 0.2913, 0.9933, 0.5357], ["O", 0.716, 0.7937, 0.7109], ["O", 0.5354, 0.9255, 0.7438], ["Si", 0.4243, 0.6803, 0.2996], ["Si", 0.667, 0.6495, 0.929], ["Si", 0.6229, 0.2398, 0.4946], ["Si", 0.216, 0.2352, 0.2085], ["O", 0.3582, 0.3599, 0.7202], ["O", 0.0034, 0.7245, 0.1514], ["O", 0.5123, 0.9439, 0.077], ["O", 0.841, 0.7532, 0.4469]]}, "structure_after_r2scan": {"lattice_angstrom": [[11.906, -0.104, 0.096], [-0.104, 11.75, -0.161], [0.096, -0.161, 11.631]], "sites_fractional": [["Si", 0.4185, 0.3729, 0.5915], ["Si", 0.6515, 0.927, 0.0939], ["Si", 0.0448, 0.0584, 0.4725], ["Hf", 0.653, 0.2993, 0.2339], ["Si", 0.8725, 0.6258, 0.7765], ["O", 0.3743, 0.8265, 0.295], ["O", 0.956, 0.5259, 0.7999], ["N", 0.3633, 0.9569, 0.8986], ["Si", 0.443, 0.6684, 0.8061], ["O", 0.6899, 0.7861, 0.0713], ["O", 0.9235, 0.3861, 0.5823], ["N", 0.8087, 0.5111, 0.4418], ["Si", 0.4254, 0.2832, 0.0633], ["O", 0.3254, 0.9763, 0.6687], ["O", 0.5547, 0.7288, 0.2364], ["O", 0.311, 0.0359, 0.1094], ["O", 0.3886, 0.0468, 0.4616], ["O", 0.1804, 0.728, 0.312], ["O", 0.1264, 0.5436, 0.1157], ["Hf", 0.2292, 0.6715, 0.1598], ["O", 0.3283, 0.7336, 0.8443], ["Si", 0.271, 0.8404, 0.9144], ["Hf", 0.0607, 0.4987, 0.9252], ["Si", 0.4201, 0.0224, 0.0199], ["O", 0.8868, 0.8898, 0.2055], ["O", 0.7738, 0.644, 0.8795], ["Si", 0.8414, 0.8562, 0.724], ["N", 0.8516, 0.982, 0.7925], ["O", 0.7082, 0.2287, 0.0866], ["Si", 0.3486, 0.4276, 0.8448], ["O", 0.0292, 0.0992, 0.343], ["Si", 0.5841, 0.8004, 0.7416], ["Si", 0.8012, 0.1332, 0.076], ["O", 0.2092, 0.9465, 0.2817], ["O", 0.7198, 0.4006, 0.6568], ["N", 0.3417, 0.2706, 0.5143], ["N", 0.4988, 0.7034, 0.6711], ["Si", 0.7554, 0.642, 0.4148], ["N", 0.9372, 0.7592, 0.7623], ["Si", 0.9943, 0.581, 0.1486], ["O", 0.6418, 0.5934, 0.0599], ["Si", 0.9831, 0.8544, 0.1125], ["N", 0.1762, 0.0896, 0.5225], ["Si", 0.4931, 0.2226, 0.8699], ["Si", 0.8158, 0.4698, 0.583], ["N", 0.8284, 0.23, 0.7699], ["O", 0.7693, 0.4155, 0.2279], ["O", 0.6965, 0.2974, 0.4034], ["N", 0.8531, 0.1228, 0.2137], ["Si", 0.9758, 0.1984, 0.2655], ["Si", 0.8111, 0.9913, 0.2608], ["O", 0.7457, 0.6507, 0.2707], ["O", 0.6402, 0.655, 0.4879], ["N", 0.4769, 0.1546, 0.0026], ["O", 0.2991, 0.2795, 0.1161], ["O", 0.4311, 0.5402, 0.8414], ["Si", 0.9743, 0.2893, 0.4967], ["Si", 0.3942, 0.1757, 0.4112], ["O", 0.6797, 0.9607, 0.2272], ["O", 0.076, 0.6743, 0.9227], ["N", 0.2561, 0.817, 0.0618], ["O", 0.1488, 0.8656, 0.8543], ["O", 0.2242, 0.4616, 0.8872], ["N", 0.2722, 0.1981, 0.3308], ["N", 0.7492, 0.0026, 0.0216], ["Si", 0.5074, 0.625, 0.539], ["O", 0.4409, 0.6872, 0.4354], ["O", 0.2486, 0.871, 0.4893], ["Si", 0.9145, 0.2381, 0.8794], ["Si", 0.8669, 0.4371, 0.3242], ["Si", 0.4171, 0.9973, 0.7675], ["N", 0.6935, 0.1712, 0.5989], ["O", 0.9302, 0.5278, 0.0416], ["N", 0.5604, 0.7342, 0.8753], ["O", 0.4472, 0.1321, 0.7732], ["O", 0.0062, 0.3307, 0.9024], ["O", 0.3699, 0.6143, 0.2183], ["Si", 0.2131, 0.2268, 0.4734], ["Si", 0.8827, 0.8774, 0.4637], ["Si", 0.0313, 0.7912, 0.8747], ["Si", 0.6606, 0.6793, 0.1713], ["O", 0.845, 0.9131, 0.595], ["N", 0.455, 0.498, 0.548], ["O", 0.0132, 0.9205, 0.4661], ["O", 0.8127, 0.9726, 0.3976], ["O", 0.5284, 0.1902, 0.3826], ["N", 0.9065, 0.131, 0.972], ["N", 0.9427, 0.868, 0.9725], ["O", 0.5084, 0.3353, 0.1626], ["O", 0.9567, 0.5311, 0.2706], ["O", 0.111, 0.3114, 0.491], ["N", 0.9297, 0.3101, 0.3584], ["Si", 0.7027, 0.2753, 0.7123], ["Si", 0.868, 0.9873, 0.934], ["Hf", 0.8321, 0.094, 0.6501], ["Si", 0.2176, 0.9375, 0.142], ["N", 0.4199, 0.3364, 0.9279], ["O", 0.0845, 0.9489, 0.1173], ["O", 0.8197, 0.5919, 0.6525], ["O", 0.5345, 0.2968, 0.5881], ["N", 0.0793, 0.2401, 0.1778], ["N", 0.9563, 0.1511, 0.5463], ["O", 0.6122, 0.27, 0.818], ["Si", 0.2502, 0.8409, 0.3543], ["Si", 0.2846, 0.9967, 0.5395], ["O", 0.7164, 0.8005, 0.7172], ["O", 0.5347, 0.9289, 0.74], ["Si", 0.4365, 0.7058, 0.3015], ["Si", 0.664, 0.6798, 0.9516], ["Si", 0.6164, 0.2361, 0.4954], ["Si", 0.2105, 0.2316, 0.2077], ["O", 0.355, 0.3682, 0.7177], ["O", 0.0122, 0.7237, 0.1498], ["O", 0.5205, 0.9412, 0.0694], ["O", 0.8465, 0.748, 0.4396]]}, "run_times": ["r²SCAN and HSE06 on the channel's crystal in our DFT code (4 atoms): 11 s on 16 vCPUs (Intel Xeon).", "melt, quench and vibrations of the glass with PET-MAD, 6 runs (115 atoms): 2,999 to 3,177 s each on 4 vCPUs (AMD EPYC).", "r²SCAN relaxation of the glass in our DFT code, 6 runs (115 atoms): 207 to 799 s each on 16 vCPUs (Intel Xeon).", "levels of the glass in our DFT code, once with HSE06 and twice with dielectric-dependent PBE0, 6 runs (115 atoms): 169 to 432 s each on 16 vCPUs (AMD EPYC, Intel Xeon).", "melt and quench of the insulator on the channel with PET-MAD, 10 runs (302 atoms): 1,277 to 2,141 s each on 16 vCPUs (AMD EPYC).", "r²SCAN relaxation of the stack in our DFT code, 10 runs (392 atoms): 553 to 1,207 s each on 16 vCPUs (Intel Xeon)."]}